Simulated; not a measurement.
{"formula": "InAl3As4", "space_group": "P-43m", "property": "a dopant's or impurity's charge states, levels and formation energy", "of": {"defect": "interstitial W"}, "series": ["Guests between the atoms in InAl3As4 (P-43m)", "W between the atoms in different crystals"], "results": {"r²SCAN": {"method": {"name": "r²SCAN supercell at one k-point, searched from several starting structures in PBEsol, corrected for its size, and set against HSE06's band edges, with the energies of the states that are stable or nearly so from a larger supercell of 96 atoms", "program": "VASP 6.6.1 for the supercells and the alignment of the band edges, and our DFT code for the host's permittivities, gap in HSE06 and competing phases, with our own scripts for the search, the relaxations and the size correction", "known_error": "As it's run here, against 10 measured levels of interstitials (all in Si or Ge), this method was 0.08 eV off on average, or 7% of the gap (18% at worst), where guessing mid-gap is 27% off. Any that it didn't find in the gap (2) count as at its edge. That passed our mark. As it's run here, against 33 measured levels of 4d and 5d metals on a site (21 in Si or Ge), this method was 0.18 eV off on average, or 14% of the gap (35% at worst), and mostly too high, where guessing mid-gap is 26% off. Any that it didn't find in the gap (5) count as at its edge. That passed our mark. The tests of the method as it's run here weren't blind: the calculation, and our rules for which values count, were refined after results on those cases had been seen, though nothing was fitted to them. Formation energies were checked only for 8 interstitial 3d metals in Si, and were 0.43 eV (16%) from measured ones on average, and mostly too low.", "formation_energies": "They are VASP's, all lowered by 0.04 eV, which is our DFT code's difference from it on single points at a charge of +1, each with its own elements. That is because VASP's PAW files here are lighter."}, "values": {"host_band_gap_in_HSE06_eV": 2.15, "stable_charges": [3, 2, 1, 0], "transition_levels": [{"charges": "+3/+2", "above_valence_band_eV": 0.13, "below_conduction_band_eV": 2.02}, {"charges": "+2/+1", "above_valence_band_eV": 0.6, "below_conduction_band_eV": 1.55}, {"charges": "+1/0", "above_valence_band_eV": 1.11, "below_conduction_band_eV": 1.04}], "formation_energy_with_fermi_level_at_valence_band_top_eV": {"+4": 3.66, "+3": 2.9, "+2": 3.02, "+1": 3.63, "0": 4.74, "-1": 7.26, "-2": 9.73}, "formation_energy_with_fermi_level_in_mid_gap_eV": 4.7, "growth_for_these_energies": {"favours_the_defect": "most", "chemical_potentials_from_elements_at_0_K_eV": {"W": 0.0}, "in_equilibrium_with": ["elemental W"]}, "unpaired_electrons": {"+3": 3, "+2": 2, "+1": 1, "0": 0}, "capture_of_a_carrier": {"charge_before": 0, "captures": "hole", "zero_phonon_line_eV": 1.11, "relaxation_energy_eV": 0.16, "mean_phonon_energy_meV": 33, "huang_rhys_factor": 5.0, "classical_barrier_to_nonradiative_capture_eV": 1.36, "emission_peak_if_radiative_eV": 0.94, "emission_width_at_300_K_eV": 0.23}}, "bader_charges": {"method": "Bader's partition of r²SCAN's density in our DFT code, on VASP's structures and spins, in units of e. They are usually much smaller than formal charges.", "by_the_cell's_charge": {"+3": {"guest": 0.55, "nearest_neighbours": [{"element": "In", "count": 1, "mean_charge": 0.81, "in_the_perfect_crystal": 0.83}, {"element": "Al", "count": 3, "mean_charge": 2.1, "in_the_perfect_crystal": 2.09}, {"element": "As", "count": 6, "mean_charge": -1.61, "in_the_perfect_crystal": -1.78}]}, "+2": {"guest": 0.22, "nearest_neighbours": [{"element": "In", "count": 1, "mean_charge": 0.78, "in_the_perfect_crystal": 0.83}, {"element": "Al", "count": 3, "mean_charge": 2.11, "in_the_perfect_crystal": 2.09}, {"element": "As", "count": 6, "mean_charge": -1.64, "in_the_perfect_crystal": -1.78}]}, "+1": {"guest": -0.14, "nearest_neighbours": [{"element": "In", "count": 1, "mean_charge": 0.76, "in_the_perfect_crystal": 0.83}, {"element": "Al", "count": 3, "mean_charge": 2.12, "in_the_perfect_crystal": 2.09}, {"element": "As", "count": 6, "mean_charge": -1.67, "in_the_perfect_crystal": -1.78}]}, "0": {"guest": -0.42, "nearest_neighbours": [{"element": "In", "count": 1, "mean_charge": 0.72, "in_the_perfect_crystal": 0.83}, {"element": "Al", "count": 3, "mean_charge": 2.13, "in_the_perfect_crystal": 2.09}, {"element": "As", "count": 6, "mean_charge": -1.71, "in_the_perfect_crystal": -1.78}]}}}, "second_code": {"method": "Our DFT code repeated the stable states in r²SCAN as single points on VASP's structures and spins, with its own PAW files and its own energies of the elements. It then searched each for a lower electronic state, with the spin free and the atoms held. The structures, the band edges, any change in a larger supercell and any hydrogen-like estimate are taken from the first calculation, so those aren't checked.", "levels_above_valence_band": {"(+3/+2)": {"VASP_eV": 0.13, "dft_eV": 0.16, "difference_as_percent_of_the_gap": 1.3}, "(+2/+1)": {"VASP_eV": 0.6, "dft_eV": 0.62, "difference_as_percent_of_the_gap": 1.0}, "(+1/0)": {"VASP_eV": 1.11, "dft_eV": 1.13, "difference_as_percent_of_the_gap": 0.8}}, "formation_energy_from_the_elements_in_mid_gap": {"VASP_eV": 4.74, "dft_eV": 4.7, "difference_as_percent": -0.8}, "search_by_charge": {"+3": "It found no state more than 0.05 eV lower.", "+2": "It found no state more than 0.05 eV lower.", "+1": "It found no state more than 0.05 eV lower.", "0": "It found no state more than 0.05 eV lower."}}, "g0w0": {"method": "Our DFT code ran G₀W₀ from r²SCAN, without spin–orbit coupling, on the host's own cell, with a k-mesh of 3×3×3, and on the defect's closed shells, with the supercell's 48 sites and one k-point. A closed shell's quasiparticle gives the level with the atoms held, and our own code corrects that for the cell's size, taking its charge as a point. VASP's energy of the relaxation that follows is added where an electron leaves, and subtracted where one arrives. A level that takes several electrons at once is the mean of its steps. These levels weren't converged in the cell's size or checked against measurements, and a d or f level can depend strongly on the functional from which G₀W₀ starts.", "host's_gap_eV": 2.34, "levels": {"(+1/0)": {"r²SCAN's_level_as_percent_of_HSE06's_gap": 52, "G₀W₀'s_level_above_its_valence_band_eV": 1.18, "as_percent_of_its_gap": 50, "steps": [{"from_charge": 0, "to_charge": 1, "G₀W₀'s_level_with_the_atoms_held_eV": 1.06, "r²SCAN's_relaxation_energy_eV": 0.16, "change_in_a_larger_supercell_eV": -0.05}]}}}}, "HSE06": {"method": {"name": "HSE06 supercell at one k-point, with the atoms relaxed from where r²SCAN left them after a search in PBEsol, and corrected for its size, with r²SCAN's changes of energy in a larger supercell of 96 atoms", "program": "Our DFT code, after the semilocal runs in VASP 6.6.1, with our own scripts for the search, the relaxations and the size correction", "known_error": "As it's run here, against 9 measured levels of interstitials (all in Si or Ge), this method was 0.13 eV off on average, or 12% of the gap (28% at worst), where guessing mid-gap is 26% off. Any that it didn't find in the gap (2) count as at its edge. That missed our pass mark, since it lacked over a fifth of the levels. It gave no value for 1 more. As it's run here, against 33 measured levels of 4d and 5d metals on a site (21 in Si or Ge), this method was 0.12 eV off on average, or 10% of the gap (32% at worst), and mostly too high, where guessing mid-gap is 26% off. Any that it didn't find in the gap (6) count as at its edge. That passed our mark. The tests of the method as it's run here weren't blind: the calculation, and our rules for which values count, were refined after results on those cases had been seen, though nothing was fitted to them."}, "values": {"host_band_gap_eV": 2.15, "stable_charges": [3, 2, 1, 0], "transition_levels": [{"charges": "+3/+2", "above_valence_band_eV": 0.13, "below_conduction_band_eV": 2.02}, {"charges": "+2/+1", "above_valence_band_eV": 0.61, "below_conduction_band_eV": 1.54}, {"charges": "+1/0", "above_valence_band_eV": 1.13, "below_conduction_band_eV": 1.02}], "capture_of_a_carrier": {"charge_before": 0, "captures": "hole", "zero_phonon_line_eV": 1.13, "relaxation_energy_eV": 0.17, "mean_phonon_energy_meV": 35, "huang_rhys_factor": 4.8, "classical_barrier_to_nonradiative_capture_eV": 1.4, "emission_peak_if_radiative_eV": 0.97, "emission_width_at_300_K_eV": 0.23}}}, "DD-RSH-CAM": {"method": {"name": "DD-RSH-CAM supercell at one k-point, with the atoms relaxed from where r²SCAN left them after a search in PBEsol, and corrected for its size, with r²SCAN's changes of energy in a larger supercell of 96 atoms", "program": "Our DFT code, after the semilocal runs in VASP 6.6.1, with our own scripts for the search, the relaxations and the size correction", "known_error": "As it's run here, against 9 measured levels of interstitials (all in Si or Ge), this method was 0.23 eV off on average, or 20% of the gap (54% at worst), and mostly too high, where guessing mid-gap is 26% off. Any that it didn't find in the gap (2) count as at its edge. That missed our pass mark, since it lacked over a fifth of the levels. It gave no value for 1 more. As it's run here, against 31 measured levels of 4d and 5d metals on a site (21 in Si or Ge), this method was 0.17 eV off on average, or 13% of the gap (32% at worst), and mostly too high, where guessing mid-gap is 25% off. Any that it didn't find in the gap (6) count as at its edge. That passed our mark. It gave no value for 2 more. The tests of the method as it's run here weren't blind: the calculation, and our rules for which values count, were refined after results on those cases had been seen, though nothing was fitted to them."}, "values": {"host_band_gap_eV": 2.26, "stable_charges": [3, 2, 1, 0], "transition_levels": [{"charges": "+3/+2", "above_valence_band_eV": 0.21, "below_conduction_band_eV": 2.04}, {"charges": "+2/+1", "above_valence_band_eV": 0.68, "below_conduction_band_eV": 1.58}, {"charges": "+1/0", "above_valence_band_eV": 1.18, "below_conduction_band_eV": 1.07}], "capture_of_a_carrier": {"charge_before": 0, "captures": "hole", "zero_phonon_line_eV": 1.18, "relaxation_energy_eV": 0.16, "mean_phonon_energy_meV": 35, "huang_rhys_factor": 4.6, "classical_barrier_to_nonradiative_capture_eV": 1.63, "emission_peak_if_radiative_eV": 1.02, "emission_width_at_300_K_eV": 0.23}}}}, "agreement": "The functionals r²SCAN, HSE06 and DD-RSH-CAM agree that this defect can turn positive (a donor level), and that it is stable at a charge of +3, +2, +1 and 0. A level counts here however deep it is, and needn't dope the crystal. Of the levels that can be compared, (+3/+2) differs most: r²SCAN, HSE06 and DD-RSH-CAM put it 6%, 6% and 9% of the way up their gaps, and differ by 3% of the gap. These results aren't independent: the hybrids start from r²SCAN's structures and spins, or from each other's, and try no other charge, and r²SCAN takes HSE06's band edges.", "formation_energy_from_the_elements_in_mid_gap": {"about": "The guest comes from its element at 0 K, and any atom that it replaces returns to its own, so no compound limits their chemical potentials. The Fermi level is in the middle of HSE06's gap, and each method has its own lowest charge there. The elements have r²SCAN's structures and magnetic orders in each method, but for weak moments and moves worth under 0.05 eV, and any change that r²SCAN found in a larger supercell is added in each. Unless it's noted otherwise, the r²SCAN and rev-vdW-DF2 values are VASP's, shifted by our DFT code's difference from it on single points in r²SCAN. The HSE06 value comes from the same code and supercells as its levels, with no dispersion forces. The rev-vdW-DF2 value comes from single points in VASP on r²SCAN's structures and spins, at each charge within 0.5 eV of the lowest in r²SCAN. HSE06's and rev-vdW-DF2's formation energies haven't been checked against measurements. The charge in mid-gap is +1 in r²SCAN, +1 in HSE06, 0 in rev-vdW-DF2. HSE06's value rests on elemental W, and a hybrid is poorly suited to a metal with partly filled d bands.", "r²SCAN": {"program": "VASP, shifted towards our DFT code", "charge": 1, "energy_eV": 4.7}, "HSE06": {"program": "our DFT code", "charge": 1, "energy_eV": 4.64, "by_charge_with_fermi_level_at_valence_band_top_eV": {"+3": 2.83, "+2": 2.96, "+1": 3.57, "0": 4.7}}, "rev-vdW-DF2": {"program": "VASP, shifted towards our DFT code", "charge": 0, "energy_eV": 4.65}, "agreement": {"on_the_sign": "they agree", "spread_eV": 0.06, "spread_as_percent_of_the_mean_size": 1}}, "explaining_quantities": {"about": "These are for the first supercell, and the charges that came out stable, except those whose energy is only an estimate. Each functional relaxes from the last one's structure, and stops once it's predicted to gain under 8 meV more (16 in r²SCAN, after its first step), so distances may be a few hundredths of an Å off its own minimum, or still the last one's. One k-point can split bonds that should be equal, by as much as 6% for a soft centre in a narrow gap, and so a splitting of that size doesn't show a real distortion. A guest's move off its site may be false too. Orbitals are Kohn–Sham ones at the supercell's one k-point, which misses the band edges, and count from that functional's own valence-band top with no correction for the cell's charge, so they aren't transition levels. The nearest atoms needn't all be bonded.", "host_band_edges_on_r²SCAN's_structure_with_the_mean_potentials_aligned": {"r²SCAN": {"valence_band_top_eV": 0.0, "conduction_band_bottom_eV": 1.87}, "HSE06": {"valence_band_top_eV": -0.21, "conduction_band_bottom_eV": 1.94}}, "host_static_permittivity_in_r²SCAN_principal_values": [11.2, 11.2, 11.2], "r²SCAN": {"moments_and_shares": "within VASP's atomic spheres", "by_charge": {"+3": {"nearest_atoms_Å": {"Al": [2.69, 2.71, 2.71], "As": [2.77, 2.77, 2.77, 2.88, 2.88, 2.88], "In": [2.84]}, "largest_move_of_a_host_atom_Å": 0.31, "the_cell's_moment_μB": 3, "moment_on_the_guest_μB": 2.13, "highest_filled_orbital": {"eV": -0.38, "percent_on_the_guest": 41}, "lowest_empty_orbital": {"eV": 0.72, "percent_on_the_guest": 73}}, "+2": {"nearest_atoms_Å": {"Al": [2.59, 2.69, 2.7], "As": [2.77, 2.77, 2.82, 2.85, 2.89, 2.97], "In": [2.8]}, "largest_move_of_a_host_atom_Å": 0.28, "the_cell's_moment_μB": 2, "moment_on_the_guest_μB": 1.41, "highest_filled_orbital": {"eV": 0.36, "percent_on_the_guest": 71}, "lowest_empty_orbital": {"eV": 0.95, "percent_on_the_guest": 73}}, "+1": {"nearest_atoms_Å": {"Al": [2.57, 2.61, 2.62], "In": [2.78], "As": [2.81, 2.81, 2.84, 2.88, 2.88, 2.97]}, "largest_move_of_a_host_atom_Å": 0.25, "the_cell's_moment_μB": 1, "moment_on_the_guest_μB": 0.7, "highest_filled_orbital": {"eV": 0.61, "percent_on_the_guest": 71}, "lowest_empty_orbital": {"eV": 1.25, "percent_on_the_guest": 70}}, "0": {"nearest_atoms_Å": {"Al": [2.56, 2.57, 2.57], "In": [2.73], "As": [2.82, 2.82, 2.82, 2.94, 2.95, 2.95]}, "largest_move_of_a_host_atom_Å": 0.2, "the_cell's_moment_μB": 0, "highest_filled_orbital": {"eV": 0.92, "percent_on_the_guest": 69}, "lowest_empty_orbital": {"eV": 2.18, "percent_on_the_guest": 25}}}}, "HSE06": {"moments_and_shares": "Hirshfeld's and Voronoi's, in our DFT code", "by_charge": {"+3": {"nearest_atoms_Å": {"Al": [2.71, 2.74, 2.74], "As": [2.75, 2.75, 2.76, 2.86, 2.86, 2.86], "In": [2.86]}, "largest_move_of_a_host_atom_Å": 0.32, "the_cell's_moment_μB": 3, "moment_on_the_guest_μB": 2.07, "highest_filled_orbital": {"eV": -0.46, "percent_on_the_guest": 19}, "lowest_empty_orbital": {"eV": 1.22, "percent_on_the_guest": 44}}, "+2": {"nearest_atoms_Å": {"Al": [2.59, 2.71, 2.73], "As": [2.75, 2.76, 2.81, 2.83, 2.87, 2.94], "In": [2.82]}, "largest_move_of_a_host_atom_Å": 0.3, "the_cell's_moment_μB": 2, "moment_on_the_guest_μB": 1.37, "highest_filled_orbital": {"eV": 0.28, "percent_on_the_guest": 45}, "lowest_empty_orbital": {"eV": 1.48, "percent_on_the_guest": 42}}, "+1": {"nearest_atoms_Å": {"Al": [2.58, 2.62, 2.63], "As": [2.8, 2.8, 2.83, 2.86, 2.86, 2.95], "In": [2.81]}, "largest_move_of_a_host_atom_Å": 0.27, "the_cell's_moment_μB": 1, "moment_on_the_guest_μB": 0.67, "highest_filled_orbital": {"eV": 0.56, "percent_on_the_guest": 44}, "lowest_empty_orbital": {"eV": 1.76, "percent_on_the_guest": 42}}, "0": {"nearest_atoms_Å": {"Al": [2.56, 2.57, 2.58], "In": [2.75], "As": [2.81, 2.81, 2.81, 2.93, 2.94, 2.94]}, "largest_move_of_a_host_atom_Å": 0.2, "the_cell's_moment_μB": 0, "highest_filled_orbital": {"eV": 0.87, "percent_on_the_guest": 43}, "lowest_empty_orbital": {"eV": 2.5, "percent_on_the_guest": 7}}}}, "DD-RSH-CAM": {"moments_and_shares": "Hirshfeld's and Voronoi's, in our DFT code", "by_charge": {"+3": {"nearest_atoms_Å": {"Al": [2.72, 2.74, 2.74], "As": [2.74, 2.75, 2.75, 2.86, 2.86, 2.86], "In": [2.87]}, "largest_move_of_a_host_atom_Å": 0.34, "the_cell's_moment_μB": 3, "moment_on_the_guest_μB": 2.12, "highest_filled_orbital": {"eV": -0.52, "percent_on_the_guest": 12}, "lowest_empty_orbital": {"eV": 1.4, "percent_on_the_guest": 42}}, "+2": {"nearest_atoms_Å": {"Al": [2.59, 2.71, 2.73], "As": [2.75, 2.76, 2.8, 2.84, 2.87, 2.94], "In": [2.84]}, "largest_move_of_a_host_atom_Å": 0.3, "the_cell's_moment_μB": 2, "moment_on_the_guest_μB": 1.41, "highest_filled_orbital": {"eV": 0.25, "percent_on_the_guest": 45}, "lowest_empty_orbital": {"eV": 1.62, "percent_on_the_guest": 40}}, "+1": {"nearest_atoms_Å": {"Al": [2.58, 2.63, 2.63], "As": [2.79, 2.79, 2.83, 2.86, 2.86, 2.95], "In": [2.82]}, "largest_move_of_a_host_atom_Å": 0.28, "the_cell's_moment_μB": 1, "moment_on_the_guest_μB": 0.7, "highest_filled_orbital": {"eV": 0.52, "percent_on_the_guest": 44}, "lowest_empty_orbital": {"eV": 1.91, "percent_on_the_guest": 41}}, "0": {"nearest_atoms_Å": {"Al": [2.56, 2.57, 2.58], "In": [2.76], "As": [2.8, 2.81, 2.81, 2.93, 2.94, 2.94]}, "largest_move_of_a_host_atom_Å": 0.21, "the_cell's_moment_μB": 0, "highest_filled_orbital": {"eV": 0.81, "percent_on_the_guest": 43}, "lowest_empty_orbital": {"eV": 2.61, "percent_on_the_guest": 7}}}}}, "structure": {"host": {"relaxed_in": "r²SCAN", "relaxed_by": "our DFT code", "cell": {"a": 5.781}, "sites": [["In", "1a", 0, 0, 0], ["Al", "3c", 0, 0.5, 0.5], ["As", "4e", 0.2605, 0.2605, 0.2605]], "starting_structure": "an ordered model of a disordered alloy, made by putting other elements into a structure from the Materials Project or the Crystallography Open Database and relaxing it with the learned potential PET-OMat"}, "defect_in_r²SCAN": {"supercell_vectors_Å": [[-5.781, -5.781, 5.781], [-5.781, 5.781, 5.781], [-5.781, 0.0, -11.561]], "the_16_nearest_atoms_from_the_guest_by_charge_Å": {"+3": [["Al", -1.53, -1.57, 1.55], ["Al", -1.57, 1.56, -1.57], ["Al", 1.59, 1.56, 1.55], ["As", -0.03, 2.77, 0.03], ["As", -2.77, 0.01, 0.02], ["As", 0.01, 0.02, 2.77], ["In", 1.63, -1.64, -1.65], ["As", 2.88, 0.03, 0.05], ["As", -0.08, 0.04, -2.88], ["As", -0.04, -2.88, 0.04], ["As", -2.7, 2.71, 2.69], ["Al", -1.41, 1.41, 4.33], ["Al", -4.34, 1.42, 1.41], ["Al", -1.42, 4.35, 1.4], ["Al", 1.45, 1.41, -4.35], ["Al", 1.49, -4.32, 1.45]], "+2": [["Al", -1.44, -1.54, 1.5], ["Al", 1.54, 1.54, 1.58], ["Al", -1.55, 1.55, -1.58], ["As", -0.03, 2.77, 0.02], ["As", -2.77, 0.04, 0.01], ["In", 1.57, -1.67, -1.61], ["As", 0.01, 0.04, 2.82], ["As", 2.85, 0.05, 0.04], ["As", -0.07, 0.05, -2.89], ["As", -0.05, -2.97, 0.04], ["As", -2.72, 2.73, 2.71], ["Al", -4.33, 1.42, 1.4], ["Al", 4.3, -1.47, 1.44], ["Al", -1.41, 4.34, 1.4], ["Al", -1.42, 1.42, 4.34], ["Al", 4.33, 1.43, -1.46]], "+1": [["Al", -1.45, -1.53, 1.47], ["Al", -1.5, 1.54, -1.48], ["Al", 1.5, 1.54, 1.5], ["In", 1.58, -1.65, -1.59], ["As", -2.81, 0.04, 0.03], ["As", 0.0, 0.04, 2.81], ["As", -0.03, 2.84, 0.04], ["As", -0.07, 0.04, -2.88], ["As", 2.88, 0.04, 0.04], ["As", -0.04, -2.97, 0.04], ["As", -2.72, 2.74, 2.72], ["Al", -1.4, 1.42, 4.32], ["Al", -4.33, 1.42, 1.4], ["Al", 1.44, 1.42, -4.32], ["Al", 4.31, -1.48, 1.42], ["Al", 4.33, 1.43, -1.45]], "0": [["Al", -1.47, -1.49, 1.48], ["Al", -1.48, 1.47, -1.5], ["Al", 1.51, 1.47, 1.47], ["In", 1.57, -1.57, -1.59], ["As", -2.82, 0.05, 0.05], ["As", -0.05, 2.82, 0.05], ["As", -0.03, 0.05, 2.82], ["As", -0.05, -2.94, 0.05], ["As", 2.95, 0.06, 0.06], ["As", -0.08, 0.06, -2.95], ["Al", -1.41, 1.42, 4.32], ["In", -4.29, -1.48, -1.47], ["Al", -4.33, 1.42, 1.42], ["As", -2.75, 2.77, 2.75], ["Al", -1.41, 4.35, 1.4], ["In", 1.47, 4.31, -1.46]]}}}, "notes": {"on all the methods": ["Charges from +6 to −4 were calculated, in a supercell of 48 atoms whose images lie 10.0 Å apart. There, at one mean-value k-point, away from Γ, VASP relaxed 210 defect structures with PBEsol, and then, with r²SCAN, the best at each charge that the defect held. A relaxation stops, often at its first step in the second functional, once it is predicted to gain under 4 meV more in the first or 8 meV in the second (16 after its first step), and that gain is counted. One that runs out of steps may have up to 50 meV left. The size correction (after Kumagai and Oba) uses a static permittivity of 11.2. Of the structures in PBEsol, 120 began from random places, at charges of +3, +2, +1, 0 and −1. An earlier best structure at each such charge was also relaxed further in PBEsol, towards a tolerance of 0.2 meV. Where PBEsol left other forms near the best there, the lowest few were relaxed in r²SCAN too. Last, ten in PBEsol began from the best structure of a nearby charge, which led to a lower state at a charge of +4. That stage, with its finds carried to nearby charges, lowered the first supercell's own state by 0.11 eV at +4.", "Only its likeliest places and some random ones were calculated, so a lower one may have been missed.", "A guest that takes a host atom's site, and leaves that atom between the others, can count as this defect too, but the search often misses such forms. The values aren't compared with those of the two as separate defects, which may cost less.", "Only the nearest neighbours are listed, so longer bonds may be left out.", "Every value leaves out spin–orbit coupling, which in r²SCAN narrows the host's gap by 0.10 eV (5%). It is strong in the 5d shell of W, so any level or spin that involves that shell is less sure.", "The host was relaxed with its symmetry kept. On a coarser k-mesh that both codes took, VASP's gap with the supercell's PAW files differs from our DFT code's in HSE06 by +0.001 eV (+0.0%), and in DD-RSH-CAM by +0.015 eV (+0.7%).", "DD-RSH-CAM's share of exact exchange comes from the electronic permittivity in r²SCAN, and wasn't made self-consistent. Fitted to the screening in the random-phase approximation on r²SCAN's bands, its inverse range is 1.19 Å⁻¹.", "The search can still miss a lower structure. In 91 settled defects of a random sample, twelve further random starting structures at each charge that they held lowered the least energy at some Fermi level by over 0.1 eV in 11, in r²SCAN's first supercell. The median of those falls was 0.4 eV (17% of the gap), and the largest 1.9 eV. Counting unstable charges too, 27 of 424 states fell by over 0.1 eV. This record's search had one more round than was tested there, and how often that still misses a structure wasn't measured.", "At a charge of +4, the search's last stage replaced its earlier state, for a gain of under 0.5 eV. That earlier state could still be the lower in a larger supercell or a hybrid.", "To scale any error here, 0.1 eV is 4.6% of this crystal's gap in HSE06. The tests and other runs of ours that the methods' notes cite mostly used earlier builds of the programs."], "on r²SCAN": ["Aligned by the mean electrostatic potential, HSE06's valence-band top lies 0.21 eV below r²SCAN's, and its conduction-band bottom 0.07 eV above r²SCAN's, whose gap is 1.87 eV with the supercell's settings. Unless it is said below, a deep level stays put while those edges move, so its depth changes by that edge's shift.", "With r²SCAN, VASP also relaxed the states that are stable or nearly so in a larger supercell, of 96 atoms whose images lie 14.2 Å apart, and corrected them likewise. That changed their energies by +0.03 eV at +3, +0.08 eV at +2, +0.07 eV at +1 and +0.03 eV at 0. The results include those changes, while the structures and the relaxation that follows a capture are the first cell's. Any other charge takes the change of the nearest one that was repeated. Counting from the valence-band top, the first cell alone gave (+3/+2) at 0.09 eV; (+2/+1) at 0.60 eV; (+1/0) at 1.16 eV.", "No negative state was found to be stable in the gap (though the crossing (0/−1) lies only 0.38 eV inside the conduction band).", "At a charge of +3, with three unpaired electrons and 87% of the atoms' spin on one W, it has 3 Al at 2.71 Å, 6 As at 2.77 to 2.88 Å and 1 In at 2.84 Å. At a charge of +2, with two unpaired electrons and 86% of the atoms' spin on one W, it has 3 Al at 2.59 to 2.70 Å, 6 As at 2.77 to 2.97 Å and 1 In at 2.80 Å. At a charge of +1, with one unpaired electron and 84% of the atoms' spin on one W, it has 3 Al at 2.57 to 2.62 Å, 1 In at 2.78 Å and 6 As at 2.81 to 2.97 Å. At a charge of 0, it has 3 Al at 2.57 Å, 1 In at 2.73 Å and 6 As at 2.82 to 2.95 Å.", "At a charge of 0 the defect can capture a hole from the valence-band top, which frees 1.11 eV. The atoms then move, by 1.9 amu^½ Å in mass-weighted distance, and give 0.16 eV to phonons, so the emission peaks at 0.94 eV. Of that relaxation, 0.04 eV is the correction for the cell's size, mostly for the ions' polarisation beyond it. The motion and its forces are only those within the cell. By the forces that set off that motion, the phonons' mean energy is 33 meV, and so the Huang–Rhys factor is 5.0. That makes the band 0.17 eV wide at half its height in the cold, and 0.23 eV at 300 K. The two states' parabolas cross 1.4 eV up, which is the classical barrier to capture without light. Any error in HSE06's gap passes into these energies. Stiff modes rule the phonons' mean energy, so the Huang–Rhys factor is a lower bound. This isn't the light of a transition within W's own d or f shells, which wasn't calculated. In our tests of an earlier version of this method in GaN, emission peaks were 0.15 to 0.9 eV too low, or 4 to 26% of its gap.", "Where W has a partly filled d or f shell, its levels are less sure, since r²SCAN misplaces such a shell. That near the valence-band top, and at so high a charge, (+3/+2) may not lie in the gap at all, given the error of the correction for the cell's size.", "With the Fermi level at the valence-band top, the formation energy is 5.37 eV at a charge of +6, 4.33 eV at +5, 12.49 eV at −3 and 15.50 eV at −4. By these runs those charges are never stable, and in a larger cell the defect may not keep them.", "At a charge of +4 and −1, where it isn't stable, the last carriers may be the band's own, which only so small a cell holds near the defect. The size correction reaches 2.9 eV in the first supercell, so the energy at a charge of +4 and +3 is less sure. The level (+3/+2) lies inside r²SCAN's own valence band, and would leave the gap if it moved with that edge to HSE06's.", "The chemical potentials rest on energies at 0 K in r²SCAN, by our DFT code, of the elements, the host and any competing phases, each relaxed within its symmetry and searched for lower magnetic states in small cells. Those phases were picked from lists of known and predicted crystals by earlier calculations and learned potentials' estimates, so one may have been missed. Unmeasured cells that seem to be only the host with a little of the guest weren't counted."], "on HSE06": ["Our DFT code then relaxed the perfect cell and eleven of the defect's structures in HSE06, on the same lattice. The perfect cell's atoms moved by up to 0.01 Å, which gained 0.00 eV, and the defect's structures were given the same moves beforehand. The valence-band top and the gap of 2.15 eV are HSE06's by our DFT code for the crystal's own cell, whose atoms were relaxed likewise, but on a k-mesh and with its symmetry kept. That hardly changed the gap.", "At each structure's end our DFT code searched for a lower electronic state, with the net spin free. The atoms were held in that search, so it can miss a state that is lower only once they have moved. For the states that count it found none more than 0.03 eV lower.", "With r²SCAN, VASP also relaxed the states that are stable or nearly so in a larger supercell, of 96 atoms whose images lie 14.2 Å apart, and corrected them likewise. That changed their energies by +0.03 eV at +3, +0.08 eV at +2, +0.07 eV at +1 and +0.03 eV at 0. HSE06 wasn't run in that cell, and its energies at those charges are given the same changes. Any other charge takes the change of the nearest one that was repeated.", "As the Fermi level rises through the gap, the defect's charge goes from +3 to +2, then +1, then 0. (+3/+2) lies 0.13 eV above the valence-band top and 2.02 eV below the conduction-band bottom. (+2/+1) lies 0.61 eV above the valence-band top and 1.54 eV below the conduction-band bottom. (+1/0) lies 1.13 eV above the valence-band top and 1.02 eV below the conduction-band bottom. No negative state was found to be stable in the gap (though the crossing (0/−1) lies only 0.32 eV inside the conduction band).", "Counting from the valence-band top, the study from r²SCAN's energies, in the same gap, has (+3/+2) at 0.13 eV; (+2/+1) at 0.60 eV; (+1/0) at 1.11 eV.", "At a charge of +3, with three unpaired electrons and 69% of the atoms' spin on one W, it has 3 Al at 2.73 Å, 6 As at 2.75 to 2.86 Å and 1 In at 2.86 Å. At a charge of +2, with two unpaired electrons and 68% of the atoms' spin on one W, it has 3 Al at 2.59 to 2.73 Å, 6 As at 2.75 to 2.94 Å and 1 In at 2.82 Å. At a charge of +1, with one unpaired electron and 67% of the atoms' spin on one W, it has 3 Al at 2.58 to 2.63 Å, 6 As at 2.80 to 2.95 Å and 1 In at 2.81 Å. At a charge of 0, it has 3 Al at 2.57 Å, 1 In at 2.75 Å and 6 As at 2.81 to 2.94 Å.", "The defect's own relaxation in HSE06 gained 0.02 eV at +6, 0.01 eV at +5, 0.01 eV at +4, 0.02 eV at +3, 0.01 eV at +2, 0.01 eV at +1, 0.01 eV at 0, 0.01 eV at −1, 0.02 eV at −2, 0.01 eV at −3 and 0.02 eV at −4.", "At a charge of 0 the defect can capture a hole from the valence-band top, which frees 1.13 eV. The atoms then move, by 2.0 amu^½ Å in mass-weighted distance, and give 0.17 eV to phonons, so the emission peaks at 0.97 eV. Of that relaxation, 0.04 eV is the correction for the cell's size, mostly for the ions' polarisation beyond it. The motion and its forces are only those within the cell. By the forces that set off that motion, the phonons' mean energy is 35 meV, and so the Huang–Rhys factor is 4.8. That makes the band 0.18 eV wide at half its height in the cold, and 0.23 eV at 300 K. The two states' parabolas cross 1.4 eV up, which is the classical barrier to capture without light. Any error in HSE06's gap passes into these energies. Stiff modes rule the phonons' mean energy, so the Huang–Rhys factor is a lower bound. This isn't the light of a transition within W's own d or f shells, which wasn't calculated. This hybrid's light, as it's calculated here, wasn't checked against measurement.", "Where W has a partly filled d or f shell, its levels are less sure, since its starting structures and spins come from semilocal functionals, and a hybrid too can misplace such a shell. That near the valence-band top, and at so high a charge, (+3/+2) may not lie in the gap at all, given the error of the correction for the cell's size."], "on DD-RSH-CAM": ["Our DFT code then relaxed the perfect cell and eleven of the defect's structures in DD-RSH-CAM, on the same lattice. The perfect cell's atoms hardly moved. The valence-band top and the gap of 2.26 eV are DD-RSH-CAM's by our DFT code for the crystal's own cell, whose atoms were relaxed likewise, but on a k-mesh and with its symmetry kept. That hardly changed the gap. DD-RSH-CAM's share of exact exchange falls from 100% at short range to 11% at long range, which is the inverse of the crystal's electronic permittivity, and is half way between at 0.4 Å.", "At each structure's end our DFT code searched for a lower electronic state, with the net spin free. The atoms were held in that search, so it can miss a state that is lower only once they have moved. For the states that count it found none more than 0.03 eV lower.", "With r²SCAN, VASP also relaxed the states that are stable or nearly so in a larger supercell, of 96 atoms whose images lie 14.2 Å apart, and corrected them likewise. That changed their energies by +0.03 eV at +3, +0.08 eV at +2, +0.07 eV at +1 and +0.03 eV at 0. DD-RSH-CAM wasn't run in that cell, and its energies at those charges are given the same changes. Any other charge takes the change of the nearest one that was repeated.", "As the Fermi level rises through the gap, the defect's charge goes from +3 to +2, then +1, then 0. (+3/+2) lies 0.21 eV above the valence-band top and 2.04 eV below the conduction-band bottom. (+2/+1) lies 0.68 eV above the valence-band top and 1.58 eV below the conduction-band bottom. (+1/0) lies 1.18 eV above the valence-band top and 1.07 eV below the conduction-band bottom. No negative state was found to be stable in the gap (though the crossing (0/−1) lies only 0.23 eV inside the conduction band).", "Counting from the valence-band top, the study from r²SCAN's energies, in HSE06's gap of 2.2 eV, has (+3/+2) at 0.13 eV; (+2/+1) at 0.60 eV; (+1/0) at 1.11 eV. That puts (+3/+2) 2.02 eV, (+2/+1) 1.55 eV and (+1/0) 1.04 eV below HSE06's conduction-band bottom.", "At a charge of +3, with three unpaired electrons and 71% of the atoms' spin on one W, it has 3 Al at 2.73 Å, 6 As at 2.74 to 2.86 Å and 1 In at 2.87 Å. At a charge of +2, with two unpaired electrons and 71% of the atoms' spin on one W, it has 3 Al at 2.59 to 2.73 Å, 6 As at 2.75 to 2.94 Å and 1 In at 2.84 Å. At a charge of +1, with one unpaired electron and 69% of the atoms' spin on one W, it has 3 Al at 2.58 to 2.63 Å, 6 As at 2.79 to 2.95 Å and 1 In at 2.82 Å. At a charge of 0, it has 3 Al at 2.57 Å, 1 In at 2.76 Å and 6 As at 2.80 to 2.94 Å.", "The defect's own relaxation in DD-RSH-CAM gained 0.01 eV at +6, 0.00 eV at +5, 0.00 eV at +4, 0.02 eV at +3, 0.02 eV at +2, 0.01 eV at +1, 0.01 eV at 0, 0.01 eV at −1, 0.01 eV at −2, 0.01 eV at −3 and 0.02 eV at −4.", "At a charge of 0 the defect can capture a hole from the valence-band top, which frees 1.18 eV. The atoms then move, by 2.0 amu^½ Å in mass-weighted distance, and give 0.16 eV to phonons, so the emission peaks at 1.02 eV. Of that relaxation, 0.04 eV is the correction for the cell's size, mostly for the ions' polarisation beyond it. The motion and its forces are only those within the cell. By the forces that set off that motion, the phonons' mean energy is 35 meV, and so the Huang–Rhys factor is 4.6. That makes the band 0.18 eV wide at half its height in the cold, and 0.23 eV at 300 K. The two states' parabolas cross 1.6 eV up, which is the classical barrier to capture without light. Any error in DD-RSH-CAM's gap passes into these energies. Stiff modes rule the phonons' mean energy, so the Huang–Rhys factor is a lower bound. This isn't the light of a transition within W's own d or f shells, which wasn't calculated. This hybrid's light, as it's calculated here, wasn't checked against measurement.", "Where W has a partly filled d or f shell, its levels are less sure, since its starting structures and spins come from semilocal functionals, and a hybrid too can misplace such a shell. That near the valence-band top, and at so high a charge, (+3/+2) may not lie in the gap at all, given the error of the correction for the cell's size."]}, "run_times": ["HSE06 single point, with a search for lower states, in our DFT code, 2 runs (48 to 49 atoms): 122 to 601 s each on 8 vCPUs (AMD EPYC, Intel Xeon).", "HSE06 relaxation, with a search for lower states, in our DFT code, 12 runs (48 to 49 atoms): 112 to 1,375 s each on 8 vCPUs (AMD EPYC, Intel Xeon).", "HSE06 band edges of the host in our DFT code (8 atoms): 9 s on 16 vCPUs (AMD EPYC).", "HSE06 relaxation of the host's own cell in our DFT code (8 atoms): 13 s on 8 vCPUs (AMD EPYC).", "HSE06 band edges of the host in our DFT code (8 atoms): 14 s on 8 vCPUs (AMD EPYC).", "DD-RSH-CAM single point, with a search for lower states, in our DFT code, 2 runs (48 to 49 atoms): 136 to 751 s each on 8 vCPUs (AMD EPYC, Intel Xeon).", "DD-RSH-CAM relaxation, with a search for lower states, in our DFT code, 12 runs (48 to 49 atoms): 70 to 1,836 s each on 8 vCPUs (AMD EPYC, Intel Xeon).", "DD-RSH-CAM band edges of the host in our DFT code (8 atoms): 12 s on 16 vCPUs (AMD EPYC).", "DD-RSH-CAM relaxation of the host's own cell in our DFT code (8 atoms): 19 s on 8 vCPUs (AMD EPYC).", "DD-RSH-CAM band edges of the host in our DFT code (8 atoms): 50 s on 8 vCPUs (Intel Xeon).", "HSE06 single point of a reference in our DFT code (1 atoms): 14 s on 8 vCPUs (AMD EPYC).", "r²SCAN single point, with a search for lower states, in our DFT code, 5 runs (48 to 49 atoms): 37 to 206 s each on 8 vCPUs (AMD EPYC, Intel Xeon).", "r²SCAN single point of a reference in our DFT code (1 atoms): 4 s on 8 vCPUs (AMD EPYC).", "G₀W₀ of the host in our DFT code (8 atoms): 47 s on 16 vCPUs (Intel Xeon).", "G₀W₀ of a doped supercell in our DFT code (49 atoms): 99 s on 16 vCPUs (Intel Xeon)."]}